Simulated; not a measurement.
{"series": "abstraction by a radical, as the strain changes (reaction: H(g) + Cl* → HCl(g); crystal: Si; face: (001)-2×1; cover of the other sites: Cl; at a surface Si atom)", "what_changes": "the strain", "about": "These values are gathered from the members' own records, and the series may have further members that aren't given here. A pair of members is compared in the methods that have both. The methods disagree on it if two put it in opposite orders, each by more than any stated margin, and it's otherwise too close to tell if one is within that margin. Signs are counted likewise. A percentage is null where the mean size is within the margin. Agreement between methods doesn't show that they're right.", "quantities": [{"quantity": "the barrier from the lowest earlier minimum on the surface to the saddle, in eV", "methods_and_checks": ["Plane-wave PAW DFT on slabs in the DFT code, with no zero-point terms. A learned potential proposed the structures, r²SCAN+rVV10 converged them, and any other method is a single point on those. This sort of step missed our check against measurements. Against 3 measured activation energies for an H atom to take hydrogen from silicon or diamond, with zero-point terms added and the lowest of our mechanisms for each, r²SCAN+rVV10 was off by 0.15 eV on average (131% of their mean size), and too low in each. Most of that error is diamond's, as silicon has almost no barrier. RPBE has no dispersion term, so can put a state that dispersion binds, as it does a large adsorbed molecule, far too high. The methods' agreement is therefore also counted without it. A value “on a cluster” is a hybrid's on the slab, corrected to the named method on a cluster that is cut from it, and so isn't independent of that hybrid's."], "members": [{"member": "strained by −3.0% in its plane", "r²SCAN+rVV10": 0.23, "CCSD(T) on a cluster": 0.53, "HSE06-D3(BJ)": 0.37, "rev-vdW-DF2": 0.13, "RPBE": 0.21, "ωB97M-V on a cluster": 0.53}, {"member": "strained by −1.5% in its plane", "r²SCAN+rVV10": 0.23, "CCSD(T) on a cluster": 0.52, "HSE06-D3(BJ)": 0.36, "rev-vdW-DF2": 0.13, "RPBE": 0.22, "ωB97M-V on a cluster": 0.51}, {"member": "none", "r²SCAN+rVV10": 0.25, "CCSD(T) on a cluster": 0.52, "HSE06-D3(BJ)": 0.36, "rev-vdW-DF2": 0.14, "RPBE": 0.18, "ωB97M-V on a cluster": 0.52}, {"member": "strained by +1.5% in its plane", "r²SCAN+rVV10": 0.22, "CCSD(T) on a cluster": 0.51, "HSE06-D3(BJ)": 0.35, "rev-vdW-DF2": 0.12, "RPBE": 0.21, "ωB97M-V on a cluster": 0.5}, {"member": "strained by +3.0% in its plane", "r²SCAN+rVV10": 0.25, "CCSD(T) on a cluster": 0.51, "HSE06-D3(BJ)": 0.36, "rev-vdW-DF2": 0.15, "RPBE": 0.17, "ωB97M-V on a cluster": 0.51}], "agreement": {"margin": 0.03, "all methods but CCSD(T) on a cluster and RPBE and ωB97M-V on a cluster": {"on_each_member's_sign": {"agree": 5, "disagree": 0}, "on_each_pair's_order": {"agree": 0, "disagree": 0, "too_close_to_tell": 10}}, "all methods": {"on_each_member's_sign": {"agree": 5, "disagree": 0}, "on_each_pair's_order": {"agree": 0, "disagree": 0, "too_close_to_tell": 10}}, "HSE06-D3(BJ) against r²SCAN+rVV10": {"on_each_member's_sign": {"agree": 5, "disagree": 0}, "on_each_pair's_order": {"agree": 0, "disagree": 0, "too_close_to_tell": 10}, "mean_difference": 0.124, "mean_absolute_difference_as_percent_of_the_mean_size": 52.5, "mean_absolute_difference_in_changes_between_members_as_percent_of_their_mean_size": null}, "rev-vdW-DF2 against r²SCAN+rVV10": {"on_each_member's_sign": {"agree": 5, "disagree": 0}, "on_each_pair's_order": {"agree": 0, "disagree": 0, "too_close_to_tell": 10}, "mean_difference": -0.102, "mean_absolute_difference_as_percent_of_the_mean_size": 43.2, "mean_absolute_difference_in_changes_between_members_as_percent_of_their_mean_size": null}, "CCSD(T) on a cluster against r²SCAN+rVV10": {"on_each_member's_sign": {"agree": 5, "disagree": 0}, "on_each_pair's_order": {"agree": 0, "disagree": 0, "too_close_to_tell": 10}, "mean_difference": 0.282, "mean_absolute_difference_as_percent_of_the_mean_size": 119.5, "mean_absolute_difference_in_changes_between_members_as_percent_of_their_mean_size": null}, "RPBE against r²SCAN+rVV10": {"on_each_member's_sign": {"agree": 5, "disagree": 0}, "on_each_pair's_order": {"agree": 0, "disagree": 0, "too_close_to_tell": 10}, "mean_difference": -0.038, "mean_absolute_difference_as_percent_of_the_mean_size": 16.1, "mean_absolute_difference_in_changes_between_members_as_percent_of_their_mean_size": null}, "ωB97M-V on a cluster against r²SCAN+rVV10": {"on_each_member's_sign": {"agree": 5, "disagree": 0}, "on_each_pair's_order": {"agree": 0, "disagree": 0, "too_close_to_tell": 10}, "mean_difference": 0.278, "mean_absolute_difference_as_percent_of_the_mean_size": 117.8, "mean_absolute_difference_in_changes_between_members_as_percent_of_their_mean_size": null}}}, {"quantity": "the largest rise on the whole way from the reactants to the products, any desorption included, in eV", "methods_and_checks": ["Plane-wave PAW DFT on slabs in the DFT code, with no zero-point terms. A learned potential proposed the structures, r²SCAN+rVV10 converged them, and any other method is a single point on those. This sort of step missed our check against measurements. Against 3 measured activation energies for an H atom to take hydrogen from silicon or diamond, with zero-point terms added and the lowest of our mechanisms for each, r²SCAN+rVV10 was off by 0.15 eV on average (131% of their mean size), and too low in each. Most of that error is diamond's, as silicon has almost no barrier. RPBE has no dispersion term, so can put a state that dispersion binds, as it does a large adsorbed molecule, far too high. The methods' agreement is therefore also counted without it. A value “on a cluster” is a hybrid's on the slab, corrected to the named method on a cluster that is cut from it, and so isn't independent of that hybrid's."], "members": [{"member": "strained by −3.0% in its plane", "r²SCAN+rVV10": 0.23, "CCSD(T) on a cluster": 0.53, "HSE06-D3(BJ)": 0.37, "rev-vdW-DF2": 0.22, "RPBE": 0.25, "ωB97M-V on a cluster": 0.54}, {"member": "strained by −1.5% in its plane", "r²SCAN+rVV10": 0.23, "CCSD(T) on a cluster": 0.52, "HSE06-D3(BJ)": 0.36, "rev-vdW-DF2": 0.24, "RPBE": 0.26, "ωB97M-V on a cluster": 0.53}, {"member": "none", "r²SCAN+rVV10": 0.25, "CCSD(T) on a cluster": 0.52, "HSE06-D3(BJ)": 0.36, "rev-vdW-DF2": 0.19, "RPBE": 0.26, "ωB97M-V on a cluster": 0.53}, {"member": "strained by +1.5% in its plane", "r²SCAN+rVV10": 0.22, "CCSD(T) on a cluster": 0.51, "HSE06-D3(BJ)": 0.35, "rev-vdW-DF2": 0.14, "RPBE": 0.25, "ωB97M-V on a cluster": 0.52}, {"member": "strained by +3.0% in its plane", "r²SCAN+rVV10": 0.25, "CCSD(T) on a cluster": 0.51, "HSE06-D3(BJ)": 0.36, "rev-vdW-DF2": 0.23, "RPBE": 0.25, "ωB97M-V on a cluster": 0.52}], "agreement": {"margin": 0.03, "all methods but CCSD(T) on a cluster and RPBE and ωB97M-V on a cluster": {"on_each_member's_sign": {"agree": 5, "disagree": 0}, "on_each_pair's_order": {"agree": 0, "disagree": 0, "too_close_to_tell": 10}}, "all methods": {"on_each_member's_sign": {"agree": 5, "disagree": 0}, "on_each_pair's_order": {"agree": 0, "disagree": 0, "too_close_to_tell": 10}}, "HSE06-D3(BJ) against r²SCAN+rVV10": {"on_each_member's_sign": {"agree": 5, "disagree": 0}, "on_each_pair's_order": {"agree": 0, "disagree": 0, "too_close_to_tell": 10}, "mean_difference": 0.124, "mean_absolute_difference_as_percent_of_the_mean_size": 52.5, "mean_absolute_difference_in_changes_between_members_as_percent_of_their_mean_size": null}, "rev-vdW-DF2 against r²SCAN+rVV10": {"on_each_member's_sign": {"agree": 5, "disagree": 0}, "on_each_pair's_order": {"agree": 0, "disagree": 0, "too_close_to_tell": 10}, "mean_difference": -0.032, "mean_absolute_difference_as_percent_of_the_mean_size": 15.3, "mean_absolute_difference_in_changes_between_members_as_percent_of_their_mean_size": null}, "CCSD(T) on a cluster against r²SCAN+rVV10": {"on_each_member's_sign": {"agree": 5, "disagree": 0}, "on_each_pair's_order": {"agree": 0, "disagree": 0, "too_close_to_tell": 10}, "mean_difference": 0.282, "mean_absolute_difference_as_percent_of_the_mean_size": 119.5, "mean_absolute_difference_in_changes_between_members_as_percent_of_their_mean_size": null}, "RPBE against r²SCAN+rVV10": {"on_each_member's_sign": {"agree": 5, "disagree": 0}, "on_each_pair's_order": {"agree": 0, "disagree": 0, "too_close_to_tell": 10}, "mean_difference": 0.018, "mean_absolute_difference_as_percent_of_the_mean_size": 7.6, "mean_absolute_difference_in_changes_between_members_as_percent_of_their_mean_size": null}, "ωB97M-V on a cluster against r²SCAN+rVV10": {"on_each_member's_sign": {"agree": 5, "disagree": 0}, "on_each_pair's_order": {"agree": 0, "disagree": 0, "too_close_to_tell": 10}, "mean_difference": 0.292, "mean_absolute_difference_as_percent_of_the_mean_size": 123.7, "mean_absolute_difference_in_changes_between_members_as_percent_of_their_mean_size": null}}}, {"quantity": "the saddle's energy from the gas, in eV", "methods_and_checks": ["Plane-wave PAW DFT on slabs in the DFT code, with no zero-point terms. A learned potential proposed the structures, r²SCAN+rVV10 converged them, and any other method is a single point on those. This sort of step missed our check against measurements. Against 3 measured activation energies for an H atom to take hydrogen from silicon or diamond, with zero-point terms added and the lowest of our mechanisms for each, r²SCAN+rVV10 was off by 0.15 eV on average (131% of their mean size), and too low in each. Most of that error is diamond's, as silicon has almost no barrier. RPBE has no dispersion term, so can put a state that dispersion binds, as it does a large adsorbed molecule, far too high. The methods' agreement is therefore also counted without it. A value “on a cluster” is a hybrid's on the slab, corrected to the named method on a cluster that is cut from it, and so isn't independent of that hybrid's."], "members": [{"member": "strained by −3.0% in its plane", "r²SCAN+rVV10": 0.18, "CCSD(T) on a cluster": 0.51, "HSE06-D3(BJ)": 0.35, "rev-vdW-DF2": 0.07, "RPBE": 0.25, "ωB97M-V on a cluster": 0.54}, {"member": "strained by −1.5% in its plane", "r²SCAN+rVV10": 0.18, "CCSD(T) on a cluster": 0.51, "HSE06-D3(BJ)": 0.34, "rev-vdW-DF2": 0.07, "RPBE": 0.26, "ωB97M-V on a cluster": 0.53}, {"member": "none", "r²SCAN+rVV10": 0.18, "CCSD(T) on a cluster": 0.5, "HSE06-D3(BJ)": 0.34, "rev-vdW-DF2": 0.07, "RPBE": 0.26, "ωB97M-V on a cluster": 0.53}, {"member": "strained by +1.5% in its plane", "r²SCAN+rVV10": 0.18, "CCSD(T) on a cluster": 0.5, "HSE06-D3(BJ)": 0.34, "rev-vdW-DF2": 0.07, "RPBE": 0.25, "ωB97M-V on a cluster": 0.52}, {"member": "strained by +3.0% in its plane", "r²SCAN+rVV10": 0.18, "CCSD(T) on a cluster": 0.5, "HSE06-D3(BJ)": 0.34, "rev-vdW-DF2": 0.07, "RPBE": 0.25, "ωB97M-V on a cluster": 0.52}], "agreement": {"margin": 0.03, "all methods but CCSD(T) on a cluster and RPBE and ωB97M-V on a cluster": {"on_each_member's_sign": {"agree": 5, "disagree": 0}, "on_each_pair's_order": {"agree": 0, "disagree": 0, "too_close_to_tell": 10}}, "all methods": {"on_each_member's_sign": {"agree": 5, "disagree": 0}, "on_each_pair's_order": {"agree": 0, "disagree": 0, "too_close_to_tell": 10}}, "HSE06-D3(BJ) against r²SCAN+rVV10": {"on_each_member's_sign": {"agree": 5, "disagree": 0}, "on_each_pair's_order": {"agree": 0, "disagree": 0, "too_close_to_tell": 10}, "mean_difference": 0.162, "mean_absolute_difference_as_percent_of_the_mean_size": 90.0, "mean_absolute_difference_in_changes_between_members_as_percent_of_their_mean_size": null}, "rev-vdW-DF2 against r²SCAN+rVV10": {"on_each_member's_sign": {"agree": 5, "disagree": 0}, "on_each_pair's_order": {"agree": 0, "disagree": 0, "too_close_to_tell": 10}, "mean_difference": -0.11, "mean_absolute_difference_as_percent_of_the_mean_size": 61.1, "mean_absolute_difference_in_changes_between_members_as_percent_of_their_mean_size": null}, "CCSD(T) on a cluster against r²SCAN+rVV10": {"on_each_member's_sign": {"agree": 5, "disagree": 0}, "on_each_pair's_order": {"agree": 0, "disagree": 0, "too_close_to_tell": 10}, "mean_difference": 0.324, "mean_absolute_difference_as_percent_of_the_mean_size": 180.0, "mean_absolute_difference_in_changes_between_members_as_percent_of_their_mean_size": null}, "RPBE against r²SCAN+rVV10": {"on_each_member's_sign": {"agree": 5, "disagree": 0}, "on_each_pair's_order": {"agree": 0, "disagree": 0, "too_close_to_tell": 10}, "mean_difference": 0.074, "mean_absolute_difference_as_percent_of_the_mean_size": 41.1, "mean_absolute_difference_in_changes_between_members_as_percent_of_their_mean_size": null}, "ωB97M-V on a cluster against r²SCAN+rVV10": {"on_each_member's_sign": {"agree": 5, "disagree": 0}, "on_each_pair's_order": {"agree": 0, "disagree": 0, "too_close_to_tell": 10}, "mean_difference": 0.348, "mean_absolute_difference_as_percent_of_the_mean_size": 193.3, "mean_absolute_difference_in_changes_between_members_as_percent_of_their_mean_size": null}}}, {"quantity": "the adsorption energy, in eV", "methods_and_checks": ["Plane-wave PAW DFT on slabs in the DFT code, with no zero-point terms. A learned potential proposed the structures, r²SCAN+rVV10 converged them, and any other method is a single point on those. This sort of step missed our check against measurements. Against 3 measured activation energies for an H atom to take hydrogen from silicon or diamond, with zero-point terms added and the lowest of our mechanisms for each, r²SCAN+rVV10 was off by 0.15 eV on average (131% of their mean size), and too low in each. Most of that error is diamond's, as silicon has almost no barrier. RPBE has no dispersion term, so can put a state that dispersion binds, as it does a large adsorbed molecule, far too high. The methods' agreement is therefore also counted without it. A value “on a cluster” is a hybrid's on the slab, corrected to the named method on a cluster that is cut from it, and so isn't independent of that hybrid's."], "members": [{"member": "strained by −3.0% in its plane", "r²SCAN+rVV10": -0.06, "CCSD(T) on a cluster": -0.02, "HSE06-D3(BJ)": -0.02, "rev-vdW-DF2": -0.06, "RPBE": 0.04, "ωB97M-V on a cluster": 0.01}, {"member": "strained by −1.5% in its plane", "r²SCAN+rVV10": -0.05, "CCSD(T) on a cluster": -0.01, "HSE06-D3(BJ)": -0.02, "rev-vdW-DF2": -0.05, "RPBE": 0.04, "ωB97M-V on a cluster": 0.02}, {"member": "none", "r²SCAN+rVV10": -0.07, "CCSD(T) on a cluster": -0.01, "HSE06-D3(BJ)": -0.02, "rev-vdW-DF2": -0.07, "RPBE": 0.08, "ωB97M-V on a cluster": 0.01}, {"member": "strained by +1.5% in its plane", "r²SCAN+rVV10": -0.04, "CCSD(T) on a cluster": -0.01, "HSE06-D3(BJ)": -0.02, "rev-vdW-DF2": -0.05, "RPBE": 0.04, "ωB97M-V on a cluster": 0.02}, {"member": "strained by +3.0% in its plane", "r²SCAN+rVV10": -0.07, "CCSD(T) on a cluster": -0.01, "HSE06-D3(BJ)": -0.02, "rev-vdW-DF2": -0.07, "RPBE": 0.07, "ωB97M-V on a cluster": 0.01}], "agreement": {"margin": 0.03, "all methods but CCSD(T) on a cluster and RPBE and ωB97M-V on a cluster": {"on_each_member's_sign": {"agree": 0, "disagree": 0, "too_close_to_tell": 5}, "on_each_pair's_order": {"agree": 0, "disagree": 0, "too_close_to_tell": 10}}, "all methods": {"on_each_member's_sign": {"agree": 0, "disagree": 5}, "on_each_pair's_order": {"agree": 0, "disagree": 0, "too_close_to_tell": 10}}, "HSE06-D3(BJ) against r²SCAN+rVV10": {"on_each_member's_sign": {"agree": 0, "disagree": 0, "too_close_to_tell": 5}, "on_each_pair's_order": {"agree": 0, "disagree": 0, "too_close_to_tell": 10}, "mean_difference": 0.038, "mean_absolute_difference_as_percent_of_the_mean_size": 65.5, "mean_absolute_difference_in_changes_between_members_as_percent_of_their_mean_size": null}, "rev-vdW-DF2 against r²SCAN+rVV10": {"on_each_member's_sign": {"agree": 5, "disagree": 0}, "on_each_pair's_order": {"agree": 0, "disagree": 0, "too_close_to_tell": 10}, "mean_difference": -0.002, "mean_absolute_difference_as_percent_of_the_mean_size": 3.4, "mean_absolute_difference_in_changes_between_members_as_percent_of_their_mean_size": null}, "CCSD(T) on a cluster against r²SCAN+rVV10": {"on_each_member's_sign": {"agree": 0, "disagree": 0, "too_close_to_tell": 5}, "on_each_pair's_order": {"agree": 0, "disagree": 0, "too_close_to_tell": 10}, "mean_difference": 0.046, "mean_absolute_difference_as_percent_of_the_mean_size": 79.3, "mean_absolute_difference_in_changes_between_members_as_percent_of_their_mean_size": null}, "RPBE against r²SCAN+rVV10": {"on_each_member's_sign": {"agree": 0, "disagree": 5}, "on_each_pair's_order": {"agree": 0, "disagree": 0, "too_close_to_tell": 10}, "mean_difference": 0.112, "mean_absolute_difference_as_percent_of_the_mean_size": 193.1, "mean_absolute_difference_in_changes_between_members_as_percent_of_their_mean_size": null}, "ωB97M-V on a cluster against r²SCAN+rVV10": {"on_each_member's_sign": {"agree": 0, "disagree": 0, "too_close_to_tell": 5}, "on_each_pair's_order": {"agree": 0, "disagree": 0, "too_close_to_tell": 10}, "mean_difference": 0.072, "mean_absolute_difference_as_percent_of_the_mean_size": 124.1, "mean_absolute_difference_in_changes_between_members_as_percent_of_their_mean_size": null}}}, {"quantity": "the reaction energy, in eV", "methods_and_checks": ["Plane-wave PAW DFT on slabs in the DFT code, with no zero-point terms. A learned potential proposed the structures, r²SCAN+rVV10 converged them, and any other method is a single point on those. This sort of step missed our check against measurements. Against 3 measured activation energies for an H atom to take hydrogen from silicon or diamond, with zero-point terms added and the lowest of our mechanisms for each, r²SCAN+rVV10 was off by 0.15 eV on average (131% of their mean size), and too low in each. Most of that error is diamond's, as silicon has almost no barrier. RPBE has no dispersion term, so can put a state that dispersion binds, as it does a large adsorbed molecule, far too high. The methods' agreement is therefore also counted without it. A value “on a cluster” is a hybrid's on the slab, corrected to the named method on a cluster that is cut from it, and so isn't independent of that hybrid's."], "members": [{"member": "strained by −3.0% in its plane", "r²SCAN+rVV10": -0.39, "CCSD(T) on a cluster": -0.38, "HSE06-D3(BJ)": -0.34, "rev-vdW-DF2": -0.52, "RPBE": -0.78, "ωB97M-V on a cluster": -0.3}, {"member": "strained by −1.5% in its plane", "r²SCAN+rVV10": -0.38, "CCSD(T) on a cluster": -0.37, "HSE06-D3(BJ)": -0.33, "rev-vdW-DF2": -0.5, "RPBE": -0.74, "ωB97M-V on a cluster": -0.29}, {"member": "none", "r²SCAN+rVV10": -0.37, "CCSD(T) on a cluster": -0.37, "HSE06-D3(BJ)": -0.33, "rev-vdW-DF2": -0.49, "RPBE": -0.72, "ωB97M-V on a cluster": -0.29}, {"member": "strained by +1.5% in its plane", "r²SCAN+rVV10": -0.38, "CCSD(T) on a cluster": -0.37, "HSE06-D3(BJ)": -0.33, "rev-vdW-DF2": -0.49, "RPBE": -0.71, "ωB97M-V on a cluster": -0.29}, {"member": "strained by +3.0% in its plane", "r²SCAN+rVV10": -0.38, "CCSD(T) on a cluster": -0.38, "HSE06-D3(BJ)": -0.34, "rev-vdW-DF2": -0.5, "RPBE": -0.7, "ωB97M-V on a cluster": -0.3}], "agreement": {"margin": 0.03, "all methods but CCSD(T) on a cluster and RPBE and ωB97M-V on a cluster": {"on_each_member's_sign": {"agree": 5, "disagree": 0}, "on_each_pair's_order": {"agree": 0, "disagree": 0, "too_close_to_tell": 10}}, "all methods": {"on_each_member's_sign": {"agree": 5, "disagree": 0}, "on_each_pair's_order": {"agree": 0, "disagree": 0, "too_close_to_tell": 10}}, "HSE06-D3(BJ) against r²SCAN+rVV10": {"on_each_member's_sign": {"agree": 5, "disagree": 0}, "on_each_pair's_order": {"agree": 0, "disagree": 0, "too_close_to_tell": 10}, "mean_difference": 0.046, "mean_absolute_difference_as_percent_of_the_mean_size": 12.1, "mean_absolute_difference_in_changes_between_members_as_percent_of_their_mean_size": null}, "rev-vdW-DF2 against r²SCAN+rVV10": {"on_each_member's_sign": {"agree": 5, "disagree": 0}, "on_each_pair's_order": {"agree": 0, "disagree": 0, "too_close_to_tell": 10}, "mean_difference": -0.12, "mean_absolute_difference_as_percent_of_the_mean_size": 31.6, "mean_absolute_difference_in_changes_between_members_as_percent_of_their_mean_size": null}, "CCSD(T) on a cluster against r²SCAN+rVV10": {"on_each_member's_sign": {"agree": 5, "disagree": 0}, "on_each_pair's_order": {"agree": 0, "disagree": 0, "too_close_to_tell": 10}, "mean_difference": 0.006, "mean_absolute_difference_as_percent_of_the_mean_size": 1.6, "mean_absolute_difference_in_changes_between_members_as_percent_of_their_mean_size": null}, "RPBE against r²SCAN+rVV10": {"on_each_member's_sign": {"agree": 5, "disagree": 0}, "on_each_pair's_order": {"agree": 0, "disagree": 0, "too_close_to_tell": 10}, "mean_difference": -0.35, "mean_absolute_difference_as_percent_of_the_mean_size": 92.1, "mean_absolute_difference_in_changes_between_members_as_percent_of_their_mean_size": null}, "ωB97M-V on a cluster against r²SCAN+rVV10": {"on_each_member's_sign": {"agree": 5, "disagree": 0}, "on_each_pair's_order": {"agree": 0, "disagree": 0, "too_close_to_tell": 10}, "mean_difference": 0.086, "mean_absolute_difference_as_percent_of_the_mean_size": 22.6, "mean_absolute_difference_in_changes_between_members_as_percent_of_their_mean_size": null}}}]}